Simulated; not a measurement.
{"formula": "Na4ZnBr6", "space_group": "Cc", "property": "Bader charges", "method": {"name": "r²SCAN+rVV10, with Bader's analysis of the density", "program": "our DFT code", "known_error": "In our tests on over 100 crystals, our DFT code's and VASP's mean charges of an element differed by 0.01 e in the median, and by about 0.3 e at most, in perchlorates, where our DFT code's match a calculation with all the electrons."}, "notes": ["Sites are numbered by element in the order of the structure's list, and are given only where an element's atoms differ by 0.05 e or more.", "A Bader charge is not an oxidation state: in a salt it's usually smaller, and in an alloy it also counts how the atoms share the space.", "Our own script averages the atoms' charges, and gives any maximum of the density on a bond between two like atoms of a non-metal or metalloid to those atoms.", "The remaining notes are on the crystal's structure and ground state.", "The gap of a halide in r²SCAN+rVV10 is typically 25 to 35% too narrow, by our tests."], "caution": "The crystal's structure or ground state is in some doubt; see the notes after the results.", "values": {"mean_charges_e": {"Na": 0.88, "Zn": 1.0, "Br": -0.75}, "charges_of_unlike_sites_e": {"Br1": -0.72, "Br2": -0.7, "Br3": -0.7, "Br4": -0.86, "Br5": -0.67, "Br6": -0.86}, "mean_basin_volumes_Å3": {"Na": 10.5, "Zn": 13.6, "Br": 45.3}}, "structure": {"cell": {"a": 13.437, "b": 7.6, "c": 13.856, "beta": 110.44}, "sites": [["Na", "4a", 0, 0.1112, 0], ["Na", "4a", 0.1281, 0.3145, 0.3363], ["Na", "4a", 0.2874, 0.3232, 0.6878], ["Na", "4a", 0.35, 0.1254, 0.0052], ["Zn", "4a", 0.0518, 0.2285, 0.7439], ["Br", "4a", 0.0807, 0.4845, 0.6497], ["Br", "4a", 0.149, 0.0069, 0.2018], ["Br", "4a", 0.1394, 0.3033, 0.9227], ["Br", "4a", 0.3114, 0.2346, 0.5014], ["Br", "4a", 0.3655, 0.309, 0.1927], ["Br", "4a", 0.4495, 0.2942, 0.8833]], "relaxed_in": "r²SCAN+rVV10", "starting_structure": "a calculated one from the Alexandria database"}, "ground_state": {"method": "r²SCAN+rVV10", "program": "our DFT code", "energy_above_hull_meV_per_atom": 60, "magnetic_order": "none"}, "notes_on_the_results": {"notes": ["The remaining notes are on the crystal's structure and ground state.", "The crystal's relaxation moved far from the starting structure."]}, "run_times": {"this_property": ["Our DFT code, r²SCAN+rVV10 single point with Bader charges (22 atoms, 64 k-points): 26 s on 16 vCPUs (Intel Xeon)."]}}